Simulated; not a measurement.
{"formula": "Mg2TiO4", "space_group": "Imma", "property": "effective masses", "method": {"name": "r²SCAN without spin–orbit coupling or phonons, as the bare bands' conductivity masses, averaged over each edge's carriers at 300 K", "program": "The DFT code and BoltzTraP2 26.3.1", "known_error": "We have no test on bands as narrow as its holes', whose masses depend strongly on the functional, and whose real carriers often hop as small polarons, while in our tests the electrons' masses of 12 semiconductors were 8% off HSE06's."}, "notes": ["A carrier's mass is the harmonic mean over directions.", "The distance to the next band is the least at one k-point, among the states within 0.1 eV of the edge.", "Coordinates of k are in the reciprocal axes of the conventional cell.", "The remaining notes are on the crystal's structure and ground state.", "In a wide-gap oxide of Ti, V, Nb, Ta, Mo or W, the gap in r²SCAN is typically 0 to 15% below the measured edge of absorption, by our tests."], "caution": "The crystal's structure or ground state is in some doubt; see the notes after the results.", "values": {"electron_mass_mₑ": 1.8, "electron_masses_by_direction_mₑ": {"along b": 0.87, "along a": 2.3, "along c": 14}, "electron_density_of_states_mass_mₑ": 2.6, "effective_density_of_conduction_states_at_300_K_per_cm3": 1e+20, "conduction_bottom_at": "Γ", "distance_to_the_next_conduction_band_eV": 0.61, "hole_mass_mₑ": 4.0, "hole_masses_by_direction_mₑ": {"along a": 2.7, "along c": 4.1, "along b": 7.6}, "hole_density_of_states_mass_mₑ": 10, "effective_density_of_valence_states_at_300_K_per_cm3": 8.4e+20, "valence_top_at": "near k = (0, 0.4, 0)", "distance_to_the_next_valence_band_eV": 0.0}, "structure": {"cell": {"a": 5.932, "b": 5.97, "c": 8.461}, "sites": [["Mg", "4c", 0.25, 0.25, 0.25], ["Mg", "4e", 0, 0.25, 0.636], ["Ti", "4a", 0, 0, 0], ["O", "8h", 0, 0.0147, 0.2272], ["O", "8i", 0.2247, 0.25, 0.0021]], "relaxed_in": "r²SCAN", "starting_structure": "a calculated one from the Materials Project"}, "ground_state": {"method": "r²SCAN", "program": "dft", "energy_above_hull_meV_per_atom": 26, "magnetic_order": "none"}, "notes_on_the_results": {"notes": ["The remaining notes are on the crystal's structure and ground state.", "Another structure of this formula, one from the Materials Project in space group P4_122, lies 21 meV per atom below the crystal."]}, "run_times": {"this_property": ["r²SCAN single point with band energies, 3 runs (14 atoms, 4×4×4 k-mesh): from 8 s (bands at 7 k-points) to 11 s (bands at 1 k-point) on 4 vCPUs (AMD EPYC), summing to 28 s.", "r²SCAN single point with band energies, 4 runs (14 atoms, 4×4×4 k-mesh): from 7 s to 12 s (both of those: bands at 320 k-points) on 16 vCPUs (AMD EPYC), summing to 36 s.", "BoltzTraP2, band interpolation and Boltzmann transport (14 atoms, 6 bands, 569 irreducible k-points): 30 s on 4 vCPUs (AMD EPYC).", "Together these used 13 vCPU-minutes."]}}